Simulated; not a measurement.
{"reaction": "[Zr(OH)₄(H₂O)₂] + C₇H₆O₂ ⇌ [Zr(C₇H₅O₂)(OH)₃(H₂O)₂] + H₂O", "what": "Exchange of hydroxide, oxide or water for C₇H₆O₂, to give Zr(IV) with 1 × benzoate, at a net charge of 0", "ligand": {"name": "benzoate", "as_a_neutral_molecule": "C₇H₆O₂", "SMILES_without_its_movable_protons,_and_with_its_donors_numbered": "[O-:1]C(c1ccccc1)=[O:2]"}, "about": "An equilibrium in water at 25 °C and infinite dilution, of the sort that decides what wet etches, cleans and polishes dissolve and keep in solution. A complex here has one central atom, and is given in its lowest form found, with whatever number of bound waters that has. Ions and ligands are crossed to fill series, so many of these species would really precipitate, polymerise or react further, or form too slowly to be seen, and none of that is considered.", "series": ["Exchange of hydroxide, oxide or water for C₇H₆O₂, to give M(IV) with 1 × benzoate, at a net charge of 0", "Exchange of hydroxide, oxide or water for L, with a charge of 0, to give Zr(IV) with 1 × L, at a net charge of 0", "Exchange of hydroxide, oxide or water for C₇H₆O₂, to give Zr(IV) with n × benzoate, at a net charge of 0", "Exchange of hydroxide, oxide or water for C₇H₆O₂, to give Zr(IV) with 1 × benzoate, at a net charge of q"], "method": {"solvent": "There are two models of the water, both inside a continuum. The fuller one gives each solute 12 explicit outer waters, beyond any that are bound to its centre. The other has no outer waters. The continuum has no hydrogen bonds, and hydrates small or highly charged ions too weakly, so without outer waters a reaction that neutralises charge is often too favourable by many powers of ten.", "structures": "The learned potential OrbMol-v2, with a cheap continuum and corrections from DFT, searched the number of bound waters, the donors, the protons' places, the shape and the conformation. The lowest forms were then relaxed in B3LYP-D4 by PySCF, in C-PCM water with SMD's radii, with def2-SVP on H to F, def2-TZVP on heavier atoms (less the main groups' f functions), and diffuse functions on N, chalcogens and halogens. They were ranked by their free energy in ωB97M-V, the main method, less 8 kJ/mol for each bound water, which is our estimate of its gain from outer waters. The lowest was given outer waters, as were any close second and any likely form with one or two more bound waters, which may last only among outer ones. The lowest of those was then taken, by that method and the potential's vibrations, or by DFT's own where those were in doubt. It's used in every method. The model with no outer waters uses the form from which that cluster was begun, which needn't be its own lowest. Except under its clusters, a species is described below as it is with no outer waters.", "outer_waters": "The learned potential searched about 250 arrangements of the outer waters on that form, and B3LYP-D4 relaxed the whole of the likeliest cluster in which the solute keeps its protons and ligands. Its vibrations are from one-sided differences of DFT's forces, less the potential's estimate of their anharmonic error. A solute X has the chemical potential of X(H₂O)₁₂, less that of (H₂O)₁₂ at a twelfth of the liquid's concentration. One minimum so stands for the liquid's many arrangements. Bound waters may come off as it relaxes, which leaves more than 12 outer ones, and those further ones are subtracted at water's own chemical potential. The solute's conformation isn't searched again among the waters, so it may keep an inner hydrogen bond that they would really open. A free ligand, or an ion with only water's ligands, usually has the mean of two or three independent searches. Any CCSD(T) value with outer waters is ωB97M-V's, plus what CCSD(T) changes in the reaction without them, in which each proton is for this counted as H₃O⁺ less H₂O. There is none if a species has another form among the waters.", "free_energies": "All methods share the terms for nuclear motion: a rigid rotor with B3LYP-D4's unscaled harmonic vibrations, from differences of its forces, with Grimme's free-rotor entropy for modes under about 100 cm⁻¹. Small imaginary wavenumbers, which waters' nearly free turns often give, count as real. The terms include the spin's multiplicity and the symmetry number, which for a complex and its clusters is that of its donors on the nearest ideal polyhedron, halved if it's chiral and its ligand isn't. A linear complex has the whole molecule's, if that is larger. Other forms, conformers and orbital degeneracy aren't counted. Solutes are at 1 mol/L, and water is the pure liquid.", "stand_ins": "So it searched again, with a closed-shell element standing in for the centre, for the outer waters of [Zr(OH)₄(H₂O)₂], and for the outer waters of [Zr(C₇H₅O₂)(OH)₃(H₂O)₂]. DFT relaxed both results with the real element, and the second was taken if it was clearly lower or a new form.", "energies": "Final energies are single points by PySCF, in the def2-TZVPD basis with density fitting, in SMD's continuum of water at 25 °C, with SMD18's radii for Br and I and at least 2 Å for each metal. Elements past Kr have def2's scalar-relativistic core potentials, and there is no other relativity, no spin–orbit coupling and no counterpoise correction. The second continuum is C-PCM, with 1.2 times the van der Waals radii (1.32 Å for H, and at least 2.4 Å for metals) and no surface tensions. The values in a vacuum are on the same structures. There most ions with two or more negative charges don't bind their last electrons, which only the basis holds in. ", "water": "With outer waters, a water molecule's chemical potential is the step from (H₂O)₁₂ to (H₂O)₁₃, by the means of about 16 searches of each. Without them, it's that of one molecule in the continuum, at 55.34 mol/L.", "properties": "Charges, spins and Wiberg's bond orders are of ωB97M-V's orbitals in SMD, in intrinsic atomic orbitals that are built on the free atoms' Hartree–Fock orbitals. The frontier levels are that calculation's too, where the lowest empty one is often a diffuse state, and the dipole is about the centre of mass.", "tests": "Of 464 species that were searched again with twice the starts, 13 came out over 14 kJ/mol lower with outer waters, which is 2.5 powers of ten in a constant, and 13 as much higher. The largest fall was 25 kJ/mol. Of 925 searches of outer waters on ions that had several, 1 ended over 25 kJ/mol above their middle one, or the lower of two. Such a stray is left out, but wouldn't be noticed in a complex with a ligand, which nearly always has only one. In 189 reactions with no outer waters, ωB97M-V/def2-QZVPPD was 2.9 kJ/mol from the main method on average (4.2% of their free energies' mean size). In 189 reactions with no outer waters, ωB97M-V by Psi4 was 0.9 kJ/mol from the main method on average (1.3% of their free energies' mean size).", "runs": "The runs below include those on rival forms, whose warnings needn't apply to the forms that are used."}, "results": [{"model": "with 12 outer waters", "equation": "[Zr(OH)₄(H₂O)₂] + C₇H₆O₂ ⇌ [Zr(C₇H₅O₂)(OH)₃(H₂O)₂] + H₂O", "known_error": "We found too few measured constants of this sort to check it. As a rough guide, this is the check of our binding constants. Against 553 binding constants that were measured, or follow from measured constants, ωB97M-V's values with 12 outer waters were 2.5 powers of ten off on average (50% of their mean size), with a mean error of +1.8.", "scatter": "Independent searches of one solute's outer waters scatter by about 6 kJ/mol, which here is a standard deviation of about 1.3 in the value.", "log₁₀ K of exchange": {"ωB97M-V": 3.6, "PBE0-D3(BJ)": 3.5, "r²SCAN-D4": 3.1}, "agreement": "The 3 methods agree in sign, and span 0.5, or 14% of ωB97M-V's value. They share the structures and the model of the water, whose errors aren't in that spread."}, {"model": "with no outer waters", "equation": "[Zr(OH)₄(H₂O)₂] + C₇H₆O₂ ⇌ [Zr(C₇H₅O₂)(OH)₃(H₂O)₂] + H₂O", "known_error": "We found too few measured constants of this sort to check it. As a rough guide, this is the check of our binding constants. Against 553 binding constants that were measured, or follow from measured constants, ωB97M-V's values with no outer waters were 9.3 powers of ten off on average (185% of their mean size), with a mean error of +9.3.", "log₁₀ K of exchange": {"ωB97M-V": 5.6, "PBE0-D3(BJ)": 6.4, "r²SCAN-D4": 6.2, "LC-ωPBE-D3(BJ)": 6.4}, "agreement": "The 4 methods agree in sign, and span 0.8, or 14% of ωB97M-V's value. They share the structures and the model of the water, whose errors aren't in that spread.", "in_another_continuum": {"ωB97M-V in C-PCM": 5.6}}], "free_energy's_parts_kJ_per_mol": {"ωB97M-V energy in a vacuum": -83.1, "ωB97M-V SMD solvation": 26.8, "B3LYP-D4 nuclear motion, with spin and symmetry": 24.1, "total with no outer waters": -32.1, "ωB97M-V change to the model with outer waters": 11.8, "total with 12 outer waters": -20.3}, "species": [{"species": "[Zr(OH)₄(H₂O)₂]", "spin": "singlet", "coordination_number": 6, "shape": "distorted octahedral", "opposite_each_other": ["H₂O and OH", "H₂O and OH", "OH and OH"], "bonds_to_the_centre": [{"donor": "OH", "B3LYP-D4_lengths_Å": [2.015, 2.015, 2.033, 2.061], "ωB97M-V_bond_orders": [0.83, 0.83, 0.79, 0.7]}, {"donor": "H₂O", "B3LYP-D4_lengths_Å": [2.362, 2.386], "ωB97M-V_bond_orders": [0.27, 0.25]}], "ωB97M-V_charges_e": {"Zr": 1.71, "H₂O, on average": 0.15, "OH, on average": -0.51}, "most_positive_proton": {"on": "O", "ωB97M-V_charge_e": 0.434, "B3LYP-D4_bond_length_Å": 0.97}, "ωB97M-V_levels_eV": {"highest filled": -10.62, "lowest empty": 0.563}, "ωB97M-V_dipole_D": 12.21, "ωB97M-V_SMD_solvation_energy_kJ_per_mol": -176.8, "B3LYP-D4_zero_point_energy_kJ_per_mol": 250.1, "symmetry_number": 2, "searched": {"relaxations by the learned potential": 264, "constitutions ranked by DFT": 14, "forms that DFT began to relax": 6}, "other_forms": [{"form": "[Zr(OH)₄(H₂O)]", "spin": "singlet", "shape": "trigonal bipyramidal", "donors": {"OH": 4, "H₂O": 1}, "free_energy_above_it_with_no_outer_waters_kJ_per_mol": {"ωB97M-V": 7.4, "PBE0-D3(BJ)": 0.7, "r²SCAN-D4": 7.3, "LC-ωPBE-D3(BJ)": 3.1}}, {"form": "[Zr(OH)₄(H₂O)₃]", "spin": "singlet", "shape": "capped octahedral", "donors": {"H₂O": 3, "OH": 4}, "free_energy_above_it_with_no_outer_waters_kJ_per_mol": {"ωB97M-V": 27.1, "PBE0-D3(BJ)": 32.0, "r²SCAN-D4": 24.3, "LC-ωPBE-D3(BJ)": 34.2}}], "its_clusters_with_outer_waters": [{"hydrogen_bonds_given_to_the_outer_waters": 7, "hydrogen_bonds_taken_from_them": 5, "ωB97M-V_charge_on_them_e": 0.01, "B3LYP-D4_bonds_to_the_centre_Å": {"OH": [2.018, 2.043, 2.054, 2.1], "H₂O": [2.294, 2.315]}, "ωB97M-V_chemical_potential_less_that_with_no_outer_waters_kJ_per_mol": -18.4}, {"hydrogen_bonds_given_to_the_outer_waters": 7, "hydrogen_bonds_taken_from_them": 4, "ωB97M-V_charge_on_them_e": 0.1, "B3LYP-D4_bonds_to_the_centre_Å": {"OH": [2.018, 2.028, 2.04, 2.074], "H₂O": [2.307, 2.366]}, "ωB97M-V_chemical_potential_less_that_with_no_outer_waters_kJ_per_mol": -4.7}, {"hydrogen_bonds_given_to_the_outer_waters": 8, "hydrogen_bonds_taken_from_them": 7, "ωB97M-V_charge_on_them_e": -0.05, "B3LYP-D4_bonds_to_the_centre_Å": {"OH": [2.003, 2.031, 2.077, 2.115], "H₂O": [2.304, 2.339]}, "ωB97M-V_chemical_potential_less_that_with_no_outer_waters_kJ_per_mol": -9.5}]}, {"species": "C₇H₆O₂", "spin": "singlet", "the_ligands'_movable_protons_are_on": {"carboxyl O": 1}, "most_positive_proton": {"on": "O", "ωB97M-V_charge_e": 0.432, "B3LYP-D4_bond_length_Å": 0.976}, "ωB97M-V_most_negative_donor's_charge_e": -0.6, "ωB97M-V_levels_eV": {"highest filled": -9.615, "lowest empty": 0.412}, "ωB97M-V_dipole_D": 3.24, "ωB97M-V_SMD_solvation_energy_kJ_per_mol": -26.5, "B3LYP-D4_zero_point_energy_kJ_per_mol": 302.0, "symmetry_number": 1, "searched": {"relaxations by the learned potential": 132, "constitutions ranked by DFT": 1, "forms that DFT began to relax": 2}, "its_clusters_with_outer_waters": [{"hydrogen_bonds_given_to_the_outer_waters": 1, "hydrogen_bonds_taken_from_them": 3, "ωB97M-V_charge_on_them_e": 0.01, "ωB97M-V_chemical_potential_less_that_with_no_outer_waters_kJ_per_mol": 5.7}, {"hydrogen_bonds_given_to_the_outer_waters": 1, "hydrogen_bonds_taken_from_them": 1, "ωB97M-V_charge_on_them_e": 0.06, "ωB97M-V_chemical_potential_less_that_with_no_outer_waters_kJ_per_mol": 15.4}, {"hydrogen_bonds_given_to_the_outer_waters": 1, "hydrogen_bonds_taken_from_them": 1, "ωB97M-V_charge_on_them_e": 0.07, "ωB97M-V_chemical_potential_less_that_with_no_outer_waters_kJ_per_mol": 18.0}]}, {"species": "[Zr(C₇H₅O₂)(OH)₃(H₂O)₂]", "spin": "singlet", "coordination_number": 6, "shape": "distorted octahedral", "opposite_each_other": ["H₂O and OH", "H₂O and OH", "OH and carboxyl O of C₇H₅O₂"], "bonds_to_the_centre": [{"donor": "carboxyl O of C₇H₅O₂", "B3LYP-D4_lengths_Å": [2.162], "ωB97M-V_bond_orders": [0.46]}, {"donor": "OH", "B3LYP-D4_lengths_Å": [1.989, 2.004, 2.005], "ωB97M-V_bond_orders": [0.9, 0.85, 0.85]}, {"donor": "H₂O", "B3LYP-D4_lengths_Å": [2.3, 2.371], "ωB97M-V_bond_orders": [0.32, 0.26]}], "ωB97M-V_charges_e": {"Zr": 1.72, "C₇H₅O₂": -0.58, "OH, on average": -0.46, "H₂O, on average": 0.13}, "most_positive_proton": {"on": "O", "ωB97M-V_charge_e": 0.436, "B3LYP-D4_bond_length_Å": 0.971}, "ωB97M-V_levels_eV": {"highest filled": -9.54, "lowest empty": 0.519}, "ωB97M-V_dipole_D": 9.57, "ωB97M-V_SMD_solvation_energy_kJ_per_mol": -145.7, "B3LYP-D4_zero_point_energy_kJ_per_mol": 495.5, "symmetry_number": 1, "searched": {"relaxations by the learned potential": 176, "constitutions ranked by DFT": 19, "forms that DFT began to relax": 9}, "other_forms": [{"form": "[Zr(C₇H₅O₂)(OH)₃(H₂O)₃]", "spin": "singlet", "shape": "capped octahedral", "donors": {"carboxyl O of C₇H₅O₂": 1, "OH": 3, "H₂O": 3}, "free_energy_above_it_with_no_outer_waters_kJ_per_mol": {"ωB97M-V": 29.8, "PBE0-D3(BJ)": 37.2, "r²SCAN-D4": 28.4, "LC-ωPBE-D3(BJ)": 38.8}}], "B3LYP-D4_harmonic_wavenumbers_cm⁻¹": "12i 21 43 50 69 83 100 119 135 140 157 160 161 181 194 199 202 212 225 272 278 312 321 358 383 391 403 412 446 451 526 549 564 570 601 611 628 685 702 730 838 846 867 955 976 1012 1016 1041 1042 1090 1156 1159 1181 1315 1371 1404 1470 1516 1549 1573 1600 1640 1653 3021 3182 3191 3199 3212 3214 3750 3800 3825 3828 3835 3852", "B3LYP-D4_atoms_Å": "Zr 0.000 0.000 0.000; O 2.144 0.071 -0.273; C 3.150 -0.691 -0.525; C 4.458 -0.016 -0.791; C 4.546 1.386 -0.808; C 5.770 2.009 -1.057; C 6.914 1.238 -1.289; C 6.833 -0.160 -1.272; C 5.610 -0.785 -1.026; O 3.065 -1.940 -0.551; H 3.652 1.983 -0.626; H 5.832 3.100 -1.070; H 7.873 1.727 -1.481; H 7.726 -0.763 -1.451; H 5.541 -1.874 -1.011; O -0.281 1.844 -0.733; O 0.218 0.340 1.964; O -1.878 -0.657 0.028; O 0.568 -2.224 0.131; O 0.133 -0.655 -2.275; H 1.530 -2.319 -0.153; H 0.372 2.451 -1.107; H 0.970 0.784 2.380; H -2.342 -1.487 -0.141; H 0.045 -2.868 -0.371; H 0.836 -1.287 -2.499; H 0.227 0.076 -2.908", "forms_compared_with_outer_waters": {"about": "Each is from its own search, and as DFT left it. Their free energies are by ωB97M-V and the learned potential's vibrations, and are unsure by about 10 kJ/mol. ", "forms": [{"form": "[Zr(C₇H₅O₂)(OH)₃(H₂O)₂]", "spin": "singlet", "shape": "octahedral", "donors": {"carboxyl O of C₇H₅O₂": 1, "OH": 3, "H₂O": 2}, "free_energy_kJ_per_mol": 0}, {"form": "[Zr(C₇H₅O₂)(OH)₃(H₂O)₃]", "spin": "singlet", "shape": "pentagonal bipyramidal", "donors": {"carboxyl O of C₇H₅O₂": 1, "OH": 3, "H₂O": 3}, "free_energy_kJ_per_mol": 9}]}, "its_clusters_with_outer_waters": [{"hydrogen_bonds_given_to_the_outer_waters": 6, "hydrogen_bonds_taken_from_them": 5, "ωB97M-V_charge_on_them_e": 0.15, "B3LYP-D4_bonds_to_the_centre_Å": {"carboxyl O of C₇H₅O₂": [2.186], "OH": [1.979, 2.002, 2.019], "H₂O": [2.314, 2.332]}, "ωB97M-V_chemical_potential_less_that_with_no_outer_waters_kJ_per_mol": 4.9}], "the_first_cluster's_B3LYP-D4_atoms_Å": "Zr 0.000 0.000 0.000; O 2.110 -0.038 -0.571; C 3.128 -0.812 -0.581; C 4.429 -0.225 -1.027; C 4.503 1.121 -1.423; C 5.719 1.664 -1.841; C 6.870 0.867 -1.866; C 6.802 -0.474 -1.472; C 5.587 -1.019 -1.054; O 3.065 -2.024 -0.249; H 3.603 1.737 -1.402; H 5.770 2.711 -2.149; H 7.821 1.293 -2.193; H 7.700 -1.097 -1.491; H 5.530 -2.064 -0.746; O -0.452 1.637 -1.060; O 0.502 0.755 1.759; O -1.882 -0.545 0.487; O 0.585 -2.151 0.687; O -0.217 -1.243 -1.940; H 1.526 -2.295 0.378; H -0.096 1.964 -1.917; H 0.604 0.424 2.678; H -2.160 -1.064 1.275; H 0.010 -2.827 0.240; H 0.529 -1.836 -2.241; H -0.589 -0.802 -2.749; O -1.265 0.066 -4.040; H -1.688 -0.433 -4.754; H -1.992 0.532 -3.556; O -2.292 3.781 -3.672; H -2.713 3.002 -3.250; H -2.701 3.842 -4.549; O -2.744 -2.192 2.568; H -1.869 -2.534 2.856; H -3.082 -2.827 1.902; O -3.768 -1.193 -1.238; H -3.014 -0.940 -0.623; H -3.334 -1.563 -2.022; O -3.693 -3.543 0.282; H -3.938 -2.765 -0.274; H -4.380 -4.209 0.134; O 0.210 2.484 -3.661; H -0.593 3.049 -3.731; H -0.101 1.623 -4.002; O 1.746 -2.932 -2.642; H 1.337 -3.826 -2.559; H 2.311 -2.837 -1.852; O -0.089 -2.716 3.283; H 0.267 -3.567 3.579; H 0.261 -2.577 2.370; O -1.138 -3.660 -0.754; H -2.046 -3.737 -0.376; H -1.156 -2.863 -1.320; O 0.698 -0.298 4.336; H 0.468 -1.221 4.073; H 1.618 -0.344 4.639; O -2.904 1.413 -2.303; H -3.441 0.688 -1.930; H -2.105 1.476 -1.721; O 0.375 -5.318 -2.310; H -0.249 -4.862 -1.696; H 0.844 -5.965 -1.762"}], "run_times": ["a search by a learned potential (OrbMol-v2, with a cheap continuum), with single points by B3LYP-D4 in C-PCM water in PySCF, 3 runs (3 to 21 atoms): 18 to 189 s each on 8 vCPUs (AMD EPYC, Intel Xeon).", "relaxation of the likeliest forms by B3LYP-D4 in C-PCM water, in PySCF (18 atoms): 296 s on 8 vCPUs (Intel Xeon).", "a search by a learned potential (OrbMol-v2, with a cheap continuum), with single points and forces by B3LYP-D4 in C-PCM water in PySCF, 2 runs (21 to 33 atoms): 198 to 2,411 s each on 8 vCPUs (AMD EPYC, Intel Xeon).", "relaxation of the likeliest forms by B3LYP-D4 in C-PCM water, in PySCF, 2 runs (3 to 15 atoms): 17 to 118 s each on 4 vCPUs (AMD EPYC).", "vibrations by B3LYP-D4 in C-PCM water, in PySCF, 3 runs (3 to 15 atoms): 5 to 356 s each on 4 vCPUs (AMD EPYC).", "def2-TZVPD single points in PySCF, in four functionals in SMD water, and in ωB97M-V also in C-PCM and a vacuum, 6 runs (3 to 18 atoms): 11 to 359 s each on 4 vCPUs (AMD EPYC, Intel Xeon).", "vibrations by B3LYP-D4 in C-PCM water, in PySCF, 4 runs (15 to 30 atoms): 212 to 1,250 s each on 16 vCPUs (AMD EPYC).", "a search for forms with more bound waters by a learned potential (OrbMol-v2, with a cheap continuum), with single points by B3LYP-D4 in C-PCM water in PySCF, 2 runs (21 to 33 atoms): 81 to 240 s each on 8 vCPUs (AMD EPYC, Intel Xeon).", "a search of outer waters by a learned potential (OrbMol-v2, with a cheap continuum), 8 runs (51 to 66 atoms): 812 to 1,613 s each on 32 vCPUs (AMD EPYC).", "relaxation with outer waters by B3LYP-D4 in C-PCM water, in PySCF, 9 runs (51 atoms): 466 to 996 s each on 16 vCPUs (AMD EPYC, Intel Xeon).", "a search of outer waters by a learned potential (OrbMol-v2, with a cheap continuum), with a closed-shell stand-in for the centre, 5 runs (51 to 66 atoms): 748 to 2,206 s each on 32 vCPUs (AMD EPYC, Intel Xeon).", "vibrations with outer waters by B3LYP-D4 in C-PCM water, in PySCF, 16 runs (51 to 63 atoms): 1,121 to 5,803 s each on 32 vCPUs (AMD EPYC, Intel Xeon).", "def2-TZVPD single points in PySCF, in three functionals in SMD water, 6 runs (51 atoms): 796 to 1,424 s each on 16 vCPUs (AMD EPYC, Intel Xeon).", "relaxation of the likeliest forms by B3LYP-D4 in C-PCM water, in PySCF (30 atoms): 828 s on 16 vCPUs (AMD EPYC).", "def2-TZVPD single points in PySCF, in four functionals in SMD water, and in ωB97M-V also in C-PCM and a vacuum, 4 runs (24 to 30 atoms): 731 to 1,327 s each on 8 vCPUs (AMD EPYC).", "relaxation with outer waters by B3LYP-D4 in C-PCM water, in PySCF, 4 runs (63 to 66 atoms): 806 to 1,908 s each on 32 vCPUs (AMD EPYC, Intel Xeon).", "def2-TZVPD single points in PySCF, in three functionals in SMD water, 2 runs (63 to 66 atoms): 1,535 to 2,396 s each on 32 vCPUs (AMD EPYC)."]}